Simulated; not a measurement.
{"formula": "Zr5GaSn3", "space_group": "P6_3/mcm", "property": "surface energy and work function", "of": {"face": "(0 0 0 1)", "terminations": ["Zr (out of Zr2Ga), with Zr3Sn3 at 1.47 Å beneath it as cut", "ZrGa (out of Zr2Ga), with Zr3Sn3 at 1.47 Å beneath it as cut"]}, "method": {"name": "r²SCAN on a slab", "program": "dft", "known_error": "In our r²SCAN tests, work functions were 0.2 eV too low on average and up to 0.7 (37 faces of 16 crystals), and five elements' mean surface energies within 21% of measurement; compounds' are untested."}, "notes": ["The surface stress is rough: in our test on one face of a metal, it went from 0.8 to 1.9 N/m with the mesh and the thickness.", "The cut shares one plane's atoms unevenly between the two sides, and a face that ends in a whole plane can have very different values.", "The cut breaks 21.4 Zr–Zr (2.95 to 3.74 Å), 18.3 Zr–Sn (3.07 to 3.14 Å), 4.6 Sn–Sn (3.52 Å), 4.6 Zr–Ga (2.73 Å) and 1.5 Ga–Ga (2.95 Å) bonds per nm², for the two new faces together.", "The slab's two sides differ, so its energy and stress are their means, and any pair of numbers is in the order of the terminations.", "The slab is bare and stoichiometric. A learned potential (PET-OMat) chose its cut and starting positions, from which r²SCAN relaxed it, with its middle held. A reconstruction may have been missed, and no other thickness was tried.", "The values leave out spin–orbit coupling."], "values": {"mean_surface_energy_J_per_m2": 1.7, "work_function_eV": [3.33, 3.59], "mean_tensile_surface_stress_averaged_over_directions_N_per_m": 1.4, "outer_atoms_move_out_from_slab_middle_A": [{"Zr": -0.21}, {"Zr": -0.21, "Ga": -0.03}]}, "structure": {"cell": {"a": 8.697, "c": 5.892}, "sites": [["Zr", "4d", "1/3", "2/3", 0], ["Zr", "6g", 0.2647, 0, 0.25], ["Ga", "2b", 0, 0, 0], ["Sn", "6g", 0.6111, 0, 0.25]], "relaxed_in": "r²SCAN", "starting_structure": "a measured one from the Crystallography Open Database", "slab": {"atoms": 36, "thickness_A": 11.8, "surface_cell": {"a": 8.7, "b": 8.7, "gamma": 120.0}}}, "ground_state": {"method": "r²SCAN", "program": "dft", "energy_above_hull_meV_per_atom": 0, "magnetic_order": "none"}, "notes_on_the_results": {"notes": ["Another cut of this face gives 1.73 J/m², as the mean of its two sides.", "Another cut of this face gives 1.7 J/m²."]}, "run_times": {"this_property": ["The learned potential PET-OMat, first guess at the structure, which DFT may not use (18 atoms): 11 s on 4 vCPUs (AMD EPYC).", "The learned potential PET-OMat, screening and relaxations of candidate slabs, 3 runs (at most 112 atoms): from 46 s (1 face) to 2.2 min (11 faces) on 16 vCPUs, summing to 4.5 min.", "r²SCAN relaxation in a fixed cell, 6 runs (cell with vacuum): from 34 s (36 atoms, 25 k-points, 5 steps) to 5.4 min (108 atoms, 12 k-points, 6 steps) on 16 vCPUs (AMD EPYC), summing to 15 min.", "r²SCAN single point, 10 runs: from 12 s (18 atoms, 539 k-points) to 5.6 min (108 atoms, 24 k-points, cell with vacuum) on 16 vCPUs (AMD EPYC), summing to 19 min.", "Together these used 10 vCPU-hours.", "These runs were for 6 cuts of its faces together."]}}